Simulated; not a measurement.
{"formula": "Sc6Mg5Bi", "space_group": "Cmmm", "property": "magnetic ground state among collinear orders", "method": {"name": "r²SCAN", "program": "dft", "known_error": "On metals with no moment on V to Ni or in an f shell in our tests, it told rightly whether a magnet has a net moment or is an antiferromagnet in 4 of 7, gave moments to 7 of 18 that have no magnetic order, and made weak magnets' moments several times too large. Its competing phases and elements may have used any of our builds. Put on one zero, their energies agreed within 0.13 meV per atom in nine of ten, but about one magnetic run in fifty ended in another state."}, "notes": ["The moments are spins alone, and a site's is that within a sphere whose radius is about 0.4 of its atom's shortest bond.", "A label such as Sc1 counts that element's sites, in the structure's order.", "The values with spin–orbit coupling rest on a further run, with no atom moved and the spins started along c. All the others leave it out."], "caution": "Some of these results are doubtful; see the notes after them.", "values": {"magnetic_order": "antiferromagnetic", "kind_of_order_is_decided_in_this_method": true, "net_moment_μB_per_formula_unit": 0.0, "site_moments_μB": {"Sc1": [0.3, -0.3], "Sc2": [0.22, -0.22]}, "with_spin_orbit": {"sizes_of_spin_moments_μB": {"Sc": 0.24}}, "without_it_on_the_same_k_points": {"sizes_of_spin_moments_μB": {"Sc": 0.24}}, "list_of_orders": [{"order": "spins opposed in all of the Sc1–Sc1 pairs at 3.50 Å and none at 3.58 Å (0.4 μB on only 1/3 of the Sc)", "energy_meV_per_magnetic_atom": -6.4}, {"order": "the ground state's order (spins opposed in none of the Sc2–Sc2 pairs at 3.43 Å, none of the Sc1–Sc1 pairs at 3.50 Å, half of the Sc2–Sc2 pairs at 3.56 Å, none of the Sc1–Sc1 pairs at 3.58 Å, all of the Sc1–Sc2 pairs at 5.09 Å and half at 5.13 Å)", "energy_meV_per_magnetic_atom": -5.5}, {"order": "spins opposed in all of the Sc1–Sc1 pairs at 3.50 Å, all at 3.58 Å, none of the Sc1–Sc2 pairs at 5.09 Å and all at 5.13 Å (0.3 μB on only 2/3 of the Sc)", "energy_meV_per_magnetic_atom": -4.7}, {"order": "spins opposed in all of the Sc2–Sc2 pairs at 3.43 Å, all of the Sc1–Sc1 pairs at 3.50 Å, none of the Sc2–Sc2 pairs at 3.56 Å, all of the Sc1–Sc1 pairs at 3.58 Å, none of the Sc1–Sc2 pairs at 5.09 Å and all at 5.13 Å (0.2 μB on only 1/3 of the Sc)", "energy_meV_per_magnetic_atom": -2.7}, {"order": "no moments", "energy_meV_per_magnetic_atom": 0}]}, "structure": {"cell": {"a": 5.162, "b": 15.501, "c": 6.96}, "sites": [["Sc", "4k", 0, 0, 0.2486], ["Sc", "8n", 0, 0.3313, 0.2434], ["Mg", "2b", 0.5, 0, 0], ["Mg", "4i", 0, 0.1641, 0], ["Mg", "4j", 0, 0.1736, 0.5], ["Bi", "2c", 0.5, 0, 0.5]], "relaxed_in": "r²SCAN", "starting_structure": "a calculated one from the Alexandria database"}, "ground_state": {"method": "r²SCAN", "program": "dft", "energy_above_hull_meV_per_atom": 34}, "notes_on_the_results": {"notes": ["By their coarse meshes of k-points, the list's energies can be several meV off.", "Spins are parallel out to 3.57 Å, and opposed in half of the Sc2–Sc2 pairs at 3.61 Å and in half of the Sc1–Sc2 pairs at 3.67 Å. The spins form alternating (110) layers, 1.7 Å apart. DFT often gives a metal weak moments that the real one lacks, so this one's may not be real.", "This is the lowest state found from 35 collinear starts. The list's distances and energies, per Sc, are from rougher runs with fewer k-points, on the structure relaxed from parallel spins. With the two compared states relaxed and with the full k-points, this state lies 6.3 meV per Sc below the state without moments. The order that is lowest in the list ends 0.1 meV per Sc above this one. The list leaves out further states, from −4.7 up.", "In its magnetic order, a distortion strains the crystal by up to 1.6% and shifts atoms by up to 0.03 Å, which is averaged out in the structure that is given."]}}